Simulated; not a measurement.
{"formula": "Mg3FeAl9Si5", "space_group": "P-62m", "property": "surface energy and work function", "of": {"face": "(1 0 -1 0)", "termination": "Mg, with Al at 0.24 Å beneath it as cut"}, "method": {"name": "r²SCAN on a slab", "program": "dft", "known_error": "In our r²SCAN tests, work functions were 0.2 eV too low on average and up to 0.7 (37 faces of 16 crystals), and five elements' mean surface energies within 21% of measurement; compounds' are untested."}, "notes": ["The surface stress is rough: in our test on one face of a metal, it went from 0.8 to 1.9 N/m with the mesh and the thickness.", "The slab is bare and stoichiometric. A learned potential (PET-OMat) chose its cut and starting positions, from which r²SCAN relaxed it. A reconstruction may have been missed, and no other thickness was tried.", "The remaining notes are on the crystal's structure and ground state.", "r²SCAN puts the magnetic metals Cr, Fe and Co too low in energy beside many of their compounds, so one that has been made can seem unstable, most of all where that element is among its competing phases."], "structure": {"cell": {"a": 6.588, "c": 7.839}, "sites": [["Mg", "3f", 0.4173, 0, 0], ["Fe", "1b", 0, 0, 0.5], ["Al", "3g", 0.3751, 0, 0.5], ["Al", "6i", 0.7507, 0, 0.2784], ["Si", "1a", 0, 0, 0], ["Si", "4h", "1/3", "2/3", 0.2614]], "relaxed_in": "r²SCAN", "starting_structure": "a measured one from the Crystallography Open Database", "slab": {"atoms": 36, "thickness_A": 11.4, "surface_cell": {"a": 6.59, "b": 7.84, "gamma": 90.0}}}, "values": {"surface_energy_J_per_m2": 1.0, "work_function_eV": 3.87, "tensile_surface_stress_averaged_over_directions_N_per_m": 0.9, "outer_atoms_move_out_from_slab_middle_A": {"Mg": -0.12}}, "ground_state": {"method": "r²SCAN", "program": "dft", "energy_above_hull_meV_per_atom": 32, "magnetic_order": "none"}, "notes_on_the_results": {"notes": ["The cut breaks 15.5 Al–Si (2.52 to 2.79 Å), 7.7 Mg–Al (3.10 Å) and 7.7 Mg–Si (2.85 Å) bonds per nm², besides 7.7 Al–Al (3.02 Å) and 7.7 Mg–Mg (3.43 Å) contacts, for the two new faces together."]}, "run_times": {"this_property": ["The learned potential PET-OMat, first guess at the structure, which DFT may not use (18 atoms): 8 s on 4 vCPUs (AMD EPYC).", "The learned potential PET-OMat, screening and relaxations of candidate slabs, 3 runs (at most 112 atoms): from 85 s (1 face) to 5.0 min (12 faces) on 16 vCPUs (AMD EPYC), summing to 8.7 min.", "r²SCAN relaxation in a fixed cell, 4 runs (cell with vacuum): from 24 s (36 atoms, 36 k-points, 5 steps) to 2.1 min (54 atoms, 24 k-points, 8 steps) on 16 vCPUs (AMD EPYC), summing to 4.8 min.", "r²SCAN single point, 7 runs: from 17 s (18 atoms, 9×9×9 k-mesh) to 2.2 min (54 atoms, 54 k-points, cell with vacuum) on 16 vCPUs (AMD EPYC), summing to 7.5 min.", "Together these used 5.6 vCPU-hours.", "These runs were for 4 cuts of its faces together."]}}